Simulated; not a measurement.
{"formula": "Fr8CmO6", "space_group": "P-1", "property": "electric field gradients and quadrupole couplings", "method": {"name": "r²SCAN+rVV10", "program": "dft", "known_error": "In our tests on 74 crystals, none a known magnet or with a U, 83 quadrupole couplings lay typically 10% from the measured ones, but small ones can be far off, and in four salts with nearly degenerate d orbitals Fe's Mössbauer splittings were mostly 1.6 to 3 times too large."}, "notes": ["The gradients are for atoms at rest. Vzz is the tensor's principal value of largest size. A coupling is the size of eQVzz/h, for the isotope's tabulated quadrupole moment Q (Stone, IAEA, INDC(NDS)-0833, 2021). A site's number counts its element's sites in the structure's order.", "Spin–orbit coupling is left out, which can move the gradients at and beside Cm. In our tests it moved some heavy elements' by next to nothing, and Bi's in Bi₂Se₃ by over half.", "The gradients are those of the magnetic state, whose order, uneven filling of the orbitals or slight distortion can give a site a gradient or an asymmetry that the structure's symmetry forbids. Where it makes a site's atoms differ, the largest is given. An NQR line leaves out the hyperfine field of that order, which would split it.", "The remaining notes are on the crystal's structure and ground state.", "Nearly all the compounds of Cm and Fr from which the hull is built are copies of like elements' compounds, so a missing competing phase is likelier than usual.", "r²SCAN+rVV10 can choose the wrong magnetic order, or give one to a crystal that really has none."], "caution": "The crystal's structure or ground state is in some doubt; see the notes after the results.", "structure": {"cell": {"a": 7.268, "b": 7.275, "c": 10.545, "alpha": 90.04, "beta": 109.98, "gamma": 119.44}, "sites": [["Fr", "2i", 0.1264, 0.2282, 0.6925], ["Fr", "2i", 0.2076, 0.439, 0.3117], ["Fr", "2i", 0.3293, 0.6701, 0.0003], ["Fr", "2i", 0.4568, 0.8966, 0.6886], ["Cm", "1a", 0, 0, 0], ["O", "2i", 0.108, 0.7958, 0.1561], ["O", "2i", 0.1513, 0.9408, 0.8439], ["O", "2i", 0.3205, 0.2758, 0.1291]], "relaxed_in": "r²SCAN+rVV10", "starting_structure": "a guess, made by putting other elements into another crystal's structure, with its cell estimated from like compounds, by learned potentials and a fit to DFT's volumes"}, "values": {"sites": {"Fr1": {"Vzz_1e21_V_per_m2": 14.8, "asymmetry": 0.43}, "Fr2": {"Vzz_1e21_V_per_m2": -17.2, "asymmetry": 0.54}, "Fr3": {"Vzz_1e21_V_per_m2": 39.5, "asymmetry": 0.06}, "Fr4": {"Vzz_1e21_V_per_m2": -18.3, "asymmetry": 0.32}, "Cm": {"Vzz_1e21_V_per_m2": null}, "O1": {"Vzz_1e21_V_per_m2": 1.15, "asymmetry": 0.47, "Vzz_axis": "towards a neighbouring Cm", "isotope": "17O", "quadrupole_coupling_size_MHz": 0.709, "highest_NQR_line_MHz": 0.204}, "O2": {"Vzz_1e21_V_per_m2": 1.14, "asymmetry": 0.59, "Vzz_axis": "towards a neighbouring Cm", "isotope": "17O", "quadrupole_coupling_size_MHz": 0.705, "highest_NQR_line_MHz": 0.2}, "O3": {"Vzz_1e21_V_per_m2": 6.65, "asymmetry": 0.09, "Vzz_axis": "towards a neighbouring Cm", "isotope": "17O", "quadrupole_coupling_size_MHz": 4.12, "highest_NQR_line_MHz": 1.23}}}, "ground_state": {"method": "r²SCAN+rVV10", "program": "dft", "energy_above_hull_meV_per_atom": 41, "magnetic_order": "ferromagnetic", "kind_of_order_is_decided_in_this_method": false}, "notes_on_the_results": {"notes": ["In 10²¹ V/m², Vzz comes out as −23.3 (asymmetry 0.55) at Cm. That isn't given as a value, since the f shell may be partly filled, and this calculation can't be relied on for which of its orbitals are filled.", "By Löwdin's projections, O1's p orbital along the axis of Vzz holds 1.74 electrons, and the two across it 1.76 each on average; O2's p orbital along the axis of Vzz holds 1.74 electrons, and the two across it 1.76 each on average; O3's p orbital along the axis of Vzz holds 1.55 electrons, and the two across it 1.76 each on average. These counts move charge from anions to cations, so they compare only between sites with like neighbours, and to about 0.03 electron. In our tests such counts followed large changes of a gradient, but not always those of about 10%.", "We haven't compared a gradient at Fr1, Fr2, Fr3 and Fr4 with measurement, so the known error doesn't cover it.", "The remaining notes are on the crystal's structure and ground state.", "The crystal's relaxation began in space group R-3 with 15 atoms in the primitive cell, and didn't keep that symmetry.", "The magnetic order is undecided, since the lowest states are too close to rank with confidence. The spins lie 7.3 Å or more apart and hardly couple, so they would be paramagnetic at all but the lowest temperatures.", "At its size, the gap in r²SCAN+rVV10 is typically 20 to 40% too narrow, by our tests, and can be under half the real one."]}, "run_times": {"this_property": ["r²SCAN+rVV10 single point with electric field gradients (15 atoms, 100 k-points, spin-polarised): 2.1 min on 16 vCPUs (Intel Xeon).", "r²SCAN+rVV10 single point (15 atoms, 100 k-points, spin-polarised): 2.9 min on 16 vCPUs (Intel Xeon).", "Together these used 80 vCPU-minutes."]}}